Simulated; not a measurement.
{"formula": "CaMg14MnO16", "space_group": "P4/mmm", "property": "altermagnetism and spin splitting", "method": {"name": "r²SCAN+U (U = 1.7 eV on Mn)", "program": "dft", "known_error": "Its classing of a given order agreed with a second analysis for all 137 antiferromagnets in our tests, so it is as sure as the calculated order and structure."}, "notes": ["The remaining notes are on the crystal's structure and ground state.", "In our tests on oxides of divalent Mn or Ni, the gap in r²SCAN with a U was mostly too narrow, by up to 1.8 eV.", "r²SCAN+U can choose the wrong magnetic order, or give one to a crystal that really has none."], "values": {"is_altermagnet": false, "largest_spin_moment_within_a_sphere_μB": 4.18}, "structure": {"cell": {"a": 8.527, "c": 4.287}, "sites": [["Ca", "1a", 0, 0, 0], ["Mg", "2f", 0, 0.5, 0], ["Mg", "4j", 0.2523, 0.2523, 0], ["Mg", "4m", 0.2558, 0, 0.5], ["Mg", "4o", 0.2485, 0.5, 0.5], ["Mn", "1c", 0.5, 0.5, 0], ["O", "1b", 0, 0, 0.5], ["O", "1d", 0.5, 0.5, 0.5], ["O", "2e", 0, 0.5, 0.5], ["O", "4k", 0.2504, 0.2504, 0.5], ["O", "4l", 0.2629, 0, 0], ["O", "4n", 0.245, 0.5, 0]], "relaxed_in": "r²SCAN+U (U = 1.7 eV on Mn)", "starting_structure": "a calculated one from the Materials Project"}, "ground_state": {"method": "r²SCAN+U", "program": "dft", "energy_above_hull_meV_per_atom": 43, "magnetic_order": "antiferromagnetic"}, "notes_on_the_results": {"notes": ["In the calculated order, spins are opposed in all of the Mn–Mn pairs at 4.29 Å. The real crystal's pattern can be another.", "It isn't an altermagnet, since a translation takes one spin's atoms to the other's, which makes the two spins' bands the same at every k-point. None of the orders that were searched is one."]}}